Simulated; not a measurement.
{"material": "amorphous La₈₂Hf₁₈ oxide", "nominal_atomic_percent": {"Hf": 6.95, "La": 31.66, "O": 61.39}, "how_its_cells_were_made": "The learned potential PET-MAD-S 1.6 cooled 6 melts of about 101 atoms (starting temperature 3500 to 4000 K) at 81 to 260 K/ps, with its pressure corrected to DFT's, to 45% of their starting temperature, and then to 300 K in a few ps. VASP, in r²SCAN+rVV10 without spin, then relaxed each glass's atoms and volume at 0 K. Springs kept the hot anions from pairing. So fast a quench leaves more disorder than a real glass has, and the composition may really crystallise or unmix.", "cell": "Number 1 of 6. One cell's values scatter about the glass's.", "atoms_in_the_cell": {"Hf": 7, "La": 32, "O": 62}, "structure": {"method": "A learned potential's quench, last relaxed in r²SCAN+rVV10 by our DFT code.", "cubic_cell_side_angstrom": 11.857, "positions_angstrom": {"Hf": [[11.77, 6.57, 3.4], [7.43, 7.91, 9.17], [5.49, 7.79, 0.69], [9.63, 3.29, 0.72], [2.09, 2.9, 4.26], [7.47, 2.6, 6.87], [0.77, 4.5, 9.94]], "La": [[5.2, 0.58, 5.12], [3.88, 11.36, 1.74], [9.51, 9.08, 2.14], [3.78, 3.45, 7.36], [1.33, 7.93, 8.32], [5.38, 3.35, 1.95], [1.33, 8.59, 0.29], [3.77, 6.01, 10.18], [9.46, 5.42, 7.71], [4.94, 1.53, 9.88], [4.47, 9.85, 10.13], [7.74, 5.85, 2.35], [6.19, 9.02, 3.83], [11.79, 0.28, 2.54], [1.48, 0.43, 10.07], [10.25, 3.52, 4.15], [10.25, 6.58, 11.46], [1.68, 9.35, 4.16], [6.95, 4.55, 10.54], [8.26, 11.46, 11.38], [2.08, 11.85, 6.81], [4.35, 9.01, 6.79], [3.45, 6.15, 3.59], [7.26, 11.15, 7.77], [10.69, 9.89, 9.18], [6.5, 5.76, 5.66], [8.07, 0.67, 3.1], [1.27, 3.59, 1.2], [10.17, 2.09, 9.28], [9.57, 8.19, 5.69], [0.77, 5.18, 6.31], [10.47, 0.13, 6.05]], "O": [[3.55, 7.8, 8.66], [2.79, 1.7, 8.6], [4.85, 7.34, 5.22], [2.35, 4.43, 11.21], [0.49, 2.44, 10.44], [11.17, 4.41, 11.62], [10.13, 1.17, 4.04], [10.18, 11.75, 10.22], [6.08, 10.41, 5.88], [5.94, 1.36, 7.62], [5.89, 5.02, 3.54], [4.99, 4.25, 9.22], [10.19, 6.51, 2.11], [8.23, 10.24, 3.76], [0.57, 6.56, 10.35], [4.63, 7.83, 2.47], [1.61, 10.41, 1.83], [5.82, 3.67, 6.31], [1.84, 1.63, 2.63], [5.84, 2.75, 11.66], [7.83, 7.29, 4.31], [3.47, 0.09, 11.25], [5.43, 9.92, 0.64], [3.74, 10.95, 8.2], [1.45, 6.95, 4.9], [11.11, 2.48, 1.8], [2.8, 4.47, 5.4], [10.66, 5.85, 5.09], [0.58, 4.59, 3.31], [5.57, 1.0, 2.79], [8.48, 9.43, 9.88], [7.41, 8.05, 1.5], [0.07, 0.12, 7.98], [7.44, 1.29, 5.25], [6.41, 11.61, 10.01], [8.59, 4.97, 0.31], [9.52, 11.41, 1.54], [8.47, 3.25, 2.42], [2.06, 5.15, 8.41], [10.82, 8.79, 0.1], [1.98, 9.44, 6.53], [3.22, 3.9, 2.7], [8.57, 4.05, 5.87], [8.16, 3.59, 8.62], [6.07, 9.2, 8.44], [7.79, 7.16, 7.28], [8.83, 2.08, 11.29], [11.13, 8.55, 3.85], [3.17, 1.74, 5.48], [8.94, 1.19, 7.53], [11.28, 4.16, 8.4], [1.17, 9.71, 9.92], [5.73, 5.68, 0.75], [6.05, 7.29, 10.46], [9.48, 10.12, 7.05], [1.43, 7.21, 2.21], [3.61, 7.97, 11.6], [0.55, 11.34, 4.75], [0.41, 2.88, 5.4], [3.91, 10.53, 4.05], [10.98, 7.44, 7.55], [8.66, 6.34, 9.73]]}}, "density": {"method": "The volume that VASP's r²SCAN+rVV10 gave after the learned potential's quench.", "known_error": "It was 4% from the measured density (root mean square) in 45 oxide glasses and dense films.", "g_per_cm3": 6.66}, "thermal_conductivity": {"method": "Calculated by the harmonic theory of Allen and Feldman, in r²SCAN+rVV10 without spin, by our plane-wave PAW DFT code. That relaxed the cell's atoms again at its volume, to 0.003 eV/Å, and found its force constants by perturbation theory, at 500 eV and Γ. They were interpolated to 4×4×4 wavevectors, with the long-ranged forces of the Born charges. A mode's diffusivity sums its couplings to the others by the heat flux, and we gave that sum's delta function a Gaussian's standard deviation of 0.81 meV, which is four spacings of the lower half of the modes. The modes have Bose–Einstein statistics, and the structure is frozen at every temperature. Anharmonicity, the long free paths of sound waves, any electrons' heat and a film's interfaces are left out.", "known_error": "It usually reads low, and it failed its check on films. For about 55 bulk oxide glasses at room temperature, it gave a median 0.8 of the measured value, and 0.65 to 1.1 for eight in ten. About a quarter of those were measured as diffusivities, which we multiplied by our own heat capacities. For 19 oxide and nitride films the median was 0.8 too, but that range was 0.5 to 1.6, and it predicted the changes between one laboratory's films no better than assuming none. In–Zn and In–Ga–Zn oxides read 0.45 to 0.75, and no oxide of Hf or Zr could be checked. Other temperatures are nearly unchecked, and the cold values can be much lower still, as Si₃N₄'s was at 100 K.", "cautions": ["Some of these results are doubtful; see the notes after them."], "at_300_k_w_per_m_k": 0.717, "along_x_y_and_z_at_300_k_w_per_m_k": [0.726, 0.714, 0.712], "by_temperature_w_per_m_k": {"100 K": 0.438, "150 K": 0.559, "200 K": 0.636, "250 K": 0.685, "300 K": 0.717, "400 K": 0.755, "500 K": 0.774, "600 K": 0.785}, "notes_on_the_results": {"cautions": ["In this cell, some interpolated modes away from Γ are imaginary, and are left out."]}}, "dielectric_response": {"method": "Perturbation theory in r²SCAN+rVV10 by our DFT code, on a shifted 2×2×2 mesh, with the ions' part from the harmonic modes at Γ. One soft mode can dominate that part in a cell.", "known_error": "These weren't themselves checked against measurements. In 356 oxide cells both constants were a median 2% above those of a method in VASP, whose static constant erred by about 25% against measured oxides. That one was 1.6 to 1.8 times too high for five of nine films with much La or Zr, and only 0.4 to 0.6 of the four highest measured constants, those of Nb₂O₅, SrTa₂O₆, LaLuO₃ and a bismuth borate.", "electronic_dielectric_constant": 4.25, "static_dielectric_constant": 26.6, "mean_born_charges_e": {"Hf": 4.72, "La": 4.09, "O": -2.64}}, "notes_on_the_results": {"remarks": ["2 of the 6 melts showed Bragg peaks at first, and ended amorphous only when cooled again, faster."]}, "run_times": ["r²SCAN+rVV10 relaxation, perturbation theory with a field and Allen–Feldman sums in our DFT code (101 atoms): 809 s on 16 vCPUs (AMD EPYC)."]}